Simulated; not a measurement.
{"formula": "NaTlNbCl6", "space_group": "P-31c", "property": "magnetic ground state among collinear orders", "method": {"name": "r²SCAN+rVV10", "program": "dft", "known_error": "On insulators without a U in our tests, it told rightly whether a magnet has a net moment or is an antiferromagnet in 124 of 135, missed measured ordered moments by 0.4 μB on average, and gave an order to 9 of 22 that really have none. Its competing phases and elements may have used any of our builds. Put on one zero, their energies agreed within 0.13 meV per atom in nine of ten, but about one magnetic run in fifty ended in another state."}, "notes": ["The moments are spins alone, and a site's is that within a sphere whose radius is about 0.4 of its atom's shortest bond. That holds only a third to three quarters of a 4d or 5d ion's spin.", "The values with spin–orbit coupling rest on a further run, with no atom moved and the spins started along c. All the others leave it out.", "Without a U, the gap in r²SCAN+rVV10 of a compound with moments on an open d shell can be several times too narrow."], "caution": "Some of these results are doubtful; see the notes after them.", "structure": {"cell": {"a": 6.87, "c": 12.762}, "sites": [["Na", "2c", "1/3", "2/3", 0.25], ["Tl", "2b", 0, 0, 0], ["Nb", "2d", "2/3", "1/3", 0.25], ["Cl", "12i", 0.0366, 0.3921, 0.6386]], "relaxed_in": "r²SCAN+rVV10", "starting_structure": "a calculated one from the Alexandria database"}, "values": {"magnetic_order": "ferromagnetic", "kind_of_order_is_decided_in_this_method": false, "net_moment_μB_per_formula_unit": 1.0, "magnetisation_T": 0.045, "site_moments_μB": {"Nb": 0.63}, "with_spin_orbit": {"sizes_of_spin_moments_μB": {"Nb": 0.63}, "net_spin_moment_μB_per_formula_unit": 1.0}, "without_it_on_the_same_k_points": {"sizes_of_spin_moments_μB": {"Nb": 0.63}, "net_spin_moment_μB_per_formula_unit": 1.0}, "list_of_orders_from_another_structure_or_filling": [{"order": "parallel spins", "energy_meV_per_magnetic_atom": 0}, {"order": "spins opposed in none of the Nb–Nb pairs at 6.86 Å and all at 7.48 Å", "energy_meV_per_magnetic_atom": 0.4}, {"order": "spins opposed in half of the Nb–Nb pairs at 6.86 Å and all at 7.48 Å", "energy_meV_per_magnetic_atom": 0.5}, {"order": "spins opposed in all of the Nb–Nb pairs at 6.86 Å and none at 7.48 Å", "energy_meV_per_magnetic_atom": 0.9}]}, "ground_state": {"method": "r²SCAN+rVV10", "program": "dft", "energy_above_hull_meV_per_atom": 54}, "notes_on_the_results": {"notes": ["By their coarse meshes of k-points, the list's energies can be several meV off.", "The runs in the list of orders had another structure, spin state or filling of the orbitals than the ground state, so their energies don't measure the coupling of its spins.", "The magnetic order is undecided, since the lowest states are too close to rank with confidence. One of them has opposed spins and no net moment, and the values are for another.", "This is the lowest state found from 15 collinear starts. The list's distances and energies, per Nb, are from rougher runs with fewer k-points, on one structure close to the final one. With the two compared states relaxed and with the full k-points, the best other state lies 0.4 meV per Nb higher. The gap depends on the order: in r²SCAN+rVV10 and on the same k-points, another state, with opposed spins and no net moment, has a gap that is 0.15 eV wider. The list leaves out further states, from +1.1 up.", "Parallel spins gain 92 meV per Nb on leaving the crystal's symmetry, under which the electrons share a degenerate level's orbitals equally. That comes from filling some of those orbitals rather than others, together with the distortion, and mostly from the filling if the atoms hardly move.", "A distortion to a lower symmetry strains the crystal by up to 0.8% and shifts atoms by up to 0.03 Å, which is averaged out in the structure that is given. Before that averaging, Nb has 6 Cl (2 at 2.41, 2 at 2.43 and 2 at 2.44 Å)."]}}